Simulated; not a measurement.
{"formula": "Si3CCl8", "space_group": "P-1", "property": "band gap", "method": {"name": "HSE06, without phonons or spin–orbit coupling, but for the values that name the coupling", "program": "dft", "known_error": "In our tests on crystals of molecules or rare-gas atoms, HSE06's gap was 2 to 4.6 eV narrower than our G₀W₀'s and 3.8 narrower than one measured band gap, though 0.3 above one edge of absorption."}, "notes": ["Coordinates of k are in the reciprocal axes of the conventional cell."], "values": {"band_gap_eV": 5.81, "gap_type": "indirect", "valence_top_at": "zone-boundary point k = (0.5, 0, 0)", "conduction_bottom_at": "zone-boundary point k = (0, 0, 0.5)", "least_direct_gap_eV": 5.88, "least_direct_gap_at": "zone-boundary point k = (0, 0.5, −0.5)", "band_gap_with_spin_orbit_eV": 5.81}, "structure": {"cell": {"a": 8.43, "b": 8.869, "c": 9.011, "alpha": 95.1, "beta": 115.94, "gamma": 102.05}, "sites": [["Si", "2i", 0.017, 0.2145, 0.282], ["Si", "2i", 0.1105, 0.9302, 0.1021], ["Si", "2i", 0.3076, 0.2946, 0.1609], ["C", "2i", 0.0901, 0.1419, 0.122], ["Cl", "2i", 0.0932, 0.8141, 0.2803], ["Cl", "2i", 0.0999, 0.6062, 0.7779], ["Cl", "2i", 0.168, 0.9528, 0.6924], ["Cl", "2i", 0.2355, 0.2924, 0.5163], ["Cl", "2i", 0.2855, 0.5168, 0.1999], ["Cl", "2i", 0.3524, 0.9194, 0.1099], ["Cl", "2i", 0.3716, 0.2846, 0.9686], ["Cl", "2i", 0.4702, 0.7246, 0.6332]], "relaxed_in": "r²SCAN+rVV10", "starting_structure": "a calculated one from the Materials Project"}, "ground_state": {"method": "r²SCAN+rVV10", "program": "dft", "energy_above_hull_meV_per_atom": 59, "band_gap_eV": 4.96, "magnetic_order": "none"}, "notes_on_the_results": {"notes": ["Spin–orbit coupling doesn't change the gap in r²SCAN on this structure, and so is taken not to change HSE06's."]}, "run_times": {"this_property": ["HSE06 single point with band energies (24 atoms, 12 k-points, bands at 7 k-points): 26 s on 16 vCPUs (AMD EPYC).", "r²SCAN single point, 2 runs (24 atoms): 6 s (3×3×3 k-mesh) and 17 s (80 k-points) on 16 vCPUs (AMD EPYC).", "r²SCAN single point with band energies, 3 runs (24 atoms, 3×3×3 k-mesh): from 11 s (bands at 15 k-points) to 24 s (bands at 97 k-points) on 16 vCPUs, summing to 55 s.", "r²SCAN+SOC single point with band energies (24 atoms, 3×3×3 k-mesh, with a search for the band edges over many further k-points): 23 s on 16 vCPUs (AMD EPYC).", "Together these used 34 vCPU-minutes.", "Of these, the runs added for a study of the band edges with spin–orbit coupling (methods run: r²SCAN, r²SCAN+SOC) used 27 vCPU-minutes.", "A calculation may also rest on runs that weren't added for it."]}}